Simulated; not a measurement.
{"formula": "KVOBr4", "space_group": "C2", "property": "electric field gradients and quadrupole couplings", "method": {"name": "r²SCAN+rVV10", "program": "dft", "known_error": "In our tests on 74 crystals, 83 quadrupole couplings of various elements lay typically 10% from the measured ones, and within 25% four times in five, though small ones can be far off."}, "notes": ["The gradients are for atoms at rest. Vzz is the tensor's principal value of largest size. A coupling is the size of eQVzz/h, for the isotope's tabulated quadrupole moment Q (Stone, IAEA, INDC(NDS)-0833, 2021). A site's number counts its element's sites in the structure's order."], "caution": "The crystal's structure or ground state is in some doubt; see the notes after the results.", "structure": {"cell": {"a": 12.672, "b": 4.078, "c": 7.344, "beta": 107.56}, "sites": [["K", "2a", 0, 0, 0], ["V", "2b", 0, 0.4035, 0.5], ["O", "2b", 0, 0.0161, 0.5], ["Br", "4c", 0.139, 0.5045, 0.3399], ["Br", "4c", 0.1449, 0.5022, 0.8045]], "relaxed_in": "r²SCAN+rVV10", "starting_structure": "a calculated one from the Alexandria database"}, "values": {"sites": {"K": {"Vzz_1e21_V_per_m2": -0.29, "asymmetry": 0.63, "isotope": "39K", "quadrupole_coupling_size_MHz": 0.428, "highest_NQR_line_MHz": 0.228}, "V": {"Vzz_1e21_V_per_m2": -3.65, "asymmetry": 0.41, "isotope": "51V", "quadrupole_coupling_size_MHz": 4.59, "highest_NQR_line_MHz": 0.967}, "O": {"Vzz_1e21_V_per_m2": -1.42, "asymmetry": 0.37, "isotope": "17O", "quadrupole_coupling_size_MHz": 0.882, "highest_NQR_line_MHz": 0.258}, "Br1": {"Vzz_1e21_V_per_m2": 27.9, "asymmetry": 0.26, "Vzz_axis": "towards a neighbouring V", "isotope": "79Br", "quadrupole_coupling_size_MHz": 208, "highest_NQR_line_MHz": 105}, "Br2": {"Vzz_1e21_V_per_m2": 29.5, "asymmetry": 0.14, "Vzz_axis": "towards a neighbouring V", "isotope": "79Br", "quadrupole_coupling_size_MHz": 220, "highest_NQR_line_MHz": 110}}}, "ground_state": {"method": "r²SCAN+rVV10", "program": "dft", "energy_above_hull_meV_per_atom": 15, "magnetic_order": "none"}, "notes_on_the_results": {"notes": ["By Löwdin's projections, Br1's p orbital along the axis of Vzz holds 1.62 electrons, and the two across it 1.87 each on average; Br2's p orbital along the axis of Vzz holds 1.63 electrons, and the two across it 1.89 each on average. These counts move charge from anions to cations, so they compare only between sites with like neighbours, and to about 0.03 electron. In our tests such counts followed large changes of a gradient, but not always those of about 10%.", "The remaining notes are on the crystal's structure and ground state.", "At its size, the gap in r²SCAN+rVV10 is typically 20 to 40% too narrow, by our tests, and can be under half the real one."]}, "run_times": {"this_property": ["r²SCAN+rVV10 single point with electric field gradients (7 atoms, 225 k-points): 40 s on 4 vCPUs (Intel Xeon).", "r²SCAN+rVV10 single point (7 atoms, 225 k-points): 48 s on 4 vCPUs (Intel Xeon).", "Together these used 5.9 vCPU-minutes."]}}